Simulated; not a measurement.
{"formula": "Ag2CuGeS4", "space_group": "I-4", "property": "surface energy and work function", "of": {"face": "(1 0 1)", "terminations": ["half a plane of Ag, with S at 0.82 Å and Cu at 1.24 Å beneath it as cut", "half a plane of Ag, with S at 0.64 Å beneath it as cut"]}, "method": {"name": "r²SCAN on a slab", "program": "dft", "known_error": "In our r²SCAN tests, work functions were 0.2 eV too low on average and up to 0.7 (37 faces of 16 crystals), and five elements' mean surface energies within 21% of measurement; compounds' are untested."}, "notes": ["The surface stress is rough: in our test on one face of a metal, it went from 0.8 to 1.9 N/m with the mesh and the thickness.", "The cut leaves half of one plane on each side, and a face that ends in a whole plane can have very different values.", "The cut breaks 9.0 Ag–S (2.51 to 2.53 Å) and 3.0 Cu–S (2.27 Å) bonds per nm², for the two new faces together.", "The slab's two sides differ, so its energy and stress are their means, and any pair of numbers is in the order of the terminations.", "The slab is bare and stoichiometric. A learned potential (PET-OMat) chose its cut and starting positions, from which r²SCAN relaxed it, with its middle held. A reconstruction may have been missed, and no other thickness was tried."], "caution": "Some of these results are doubtful; see the notes after them.", "values": {"mean_surface_energy_J_per_m2": 0.41, "work_function_eV": [5.79, 5.74], "mean_tensile_surface_stress_averaged_over_directions_N_per_m": -0.1, "outer_atoms_move_out_from_slab_middle_A": [{"Ag": -0.97}, {"Ag": -0.93}]}, "structure": {"cell": {"a": 5.63, "c": 10.469}, "sites": [["Ag", "2a", 0, 0, 0], ["Ag", "2c", 0, 0.5, 0.25], ["Cu", "2b", 0, 0, 0.5], ["Ge", "2d", 0, 0.5, 0.75], ["S", "8g", 0.2098, 0.2539, 0.6252]], "relaxed_in": "r²SCAN", "starting_structure": "a calculated one from the Alexandria database", "slab": {"atoms": 48, "thickness_A": 14.9, "surface_cell": {"a": 6.58, "b": 10.33, "gamma": 99.8}}}, "ground_state": {"method": "r²SCAN", "program": "dft", "energy_above_hull_meV_per_atom": 18, "magnetic_order": "none", "kind_of_order_is_decided_in_this_method": false}, "notes_on_the_results": {"notes": ["Relaxing moves Ag atoms by up to 1.2 Å, so the values are of a face that has rearranged, and may no longer end as it was cut.", "Another cut of this face gives 0.41 J/m², as the mean of its two sides.", "The remaining notes are on the crystal's structure and ground state.", "The magnetic order is undecided, since the lowest states are too close to rank with confidence."]}, "run_times": {"this_property": ["The learned potential PET-OMat, first guess at the structure, which DFT may not use (8 atoms): 7 s on 4 vCPUs (AMD EPYC).", "The learned potential PET-OMat, screening and relaxations of candidate slabs, 3 runs (at most 112 atoms): from 61 s (1 face) to 6.1 min (14 faces) on 16 vCPUs (AMD EPYC), summing to 8.5 min.", "r²SCAN relaxation in a fixed cell, 6 runs (cell with vacuum): from 63 s (24 atoms, 42 k-points, 5 steps) to 5.5 min (48 atoms, 18 k-points, 7 steps) on 16 vCPUs (Intel Xeon), summing to 15 min.", "r²SCAN single point, 12 runs: from 42 s (8 atoms, 1,377 k-points) to 5.0 min (48 atoms, 45 k-points, cell with vacuum) on 16 vCPUs (Intel Xeon), summing to 28 min.", "Together these used 14 vCPU-hours.", "These runs were for 6 cuts of its faces together."]}}